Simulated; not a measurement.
{"formula": "Li2O2", "space_group": "C2/m", "property": "surface energy and band edges", "of": {"face": "(1 1 0)", "termination": "Li, with O at 0.30 Å beneath it as cut"}, "method": {"name": "r²SCAN on a slab, with HSE06 for the band edges that are marked so", "program": "dft", "known_error": "In our tests on ten faces, ionisation energies were on average 0.4 eV off in HSE06 and 0.8 in r²SCAN, and up to 1.1 and 1.7 too low (MgO), and seven faces' affinities 0.3 and 0.4 eV off on average, and up to 0.9 and 1.2; the surface energy is untested."}, "notes": ["The cut breaks 16.5 Li–O (1.95 Å) bonds per nm², for the two new faces together.", "The slab is bare and stoichiometric. A learned potential (PET-OMat) chose its cut and starting positions, from which r²SCAN relaxed it, with its middle held. A reconstruction may have been missed.", "The remaining notes are on the crystal's structure and ground state.", "The gap in r²SCAN is typically 20 to 30% too narrow, by our tests."], "caution": "The crystal's structure or ground state is in some doubt; see the notes after the results.", "values": {"surface_energy_J_per_m2": 0.62, "ionisation_energy_eV": 4.48, "electron_affinity_eV": 1.19, "ionisation_energy_hse06_eV": 5.4, "electron_affinity_hse06_eV": 0.49, "gap_at_face_eV": 3.28, "tensile_surface_stress_averaged_over_directions_N_per_m": 0.6, "outer_atoms_move_out_from_slab_middle_A": {"Li": -0.09}}, "structure": {"cell": {"a": 5.631, "b": 3.473, "c": 3.885, "beta": 112.48}, "sites": [["Li", "4i", 0.2167, 0, 0.2509], ["O", "4i", 0.1133, 0, 0.6837]], "relaxed_in": "r²SCAN", "starting_structure": "a calculated one from the Alexandria database", "slab": {"atoms": 28, "thickness_A": 20.2, "surface_cell": {"a": 3.31, "b": 3.89, "gamma": 71.0}}}, "ground_state": {"method": "r²SCAN", "program": "dft", "energy_above_hull_meV_per_atom": 22, "magnetic_order": "none"}, "notes_on_the_results": {"notes": ["The remaining notes are on the crystal's structure and ground state.", "The crystal lies 22 meV per atom above another structure of this formula, one from the Materials Project in space group P6_3/mmc."]}, "run_times": {"this_property": ["The learned potential PET-OMat, first guess at the structure, which DFT may not use (4 atoms): 8 s on 4 vCPUs (AMD EPYC).", "The learned potential PET-OMat, screening and relaxations of candidate slabs, 3 runs (at most 128 atoms): from 42 s (1 face) to 2.0 min (12 faces) on 16 vCPUs (AMD EPYC), summing to 3.5 min.", "r²SCAN relaxation in a fixed cell (16 atoms, 25 k-points, cell with vacuum, 4 steps): 12 s on 4 vCPUs (AMD EPYC).", "r²SCAN relaxation in a fixed cell, 5 runs (25 k-points, cell with vacuum): from 7 s (24 atoms, 2 steps) to 8 s (24 atoms, 4 steps) on 16 vCPUs (AMD EPYC), summing to 36 s.", "r²SCAN single point, 10 runs: from 6 s (4 atoms, 7×7×7 k-mesh) to 16 s (20 atoms, 42 k-points, cell with vacuum) on 4 vCPUs (AMD EPYC), summing to 1.7 min.", "r²SCAN single point, 2 runs (cell with vacuum): 7 s (32 atoms, 36 k-points) and 10 s (28 atoms, 42 k-points) on 16 vCPUs (AMD EPYC).", "r²SCAN single point with band energies, 3 runs (cell with vacuum): from 11 s (24 atoms, 49 k-points, bands at 43 k-points) to 14 s (32 atoms, 36 k-points, bands at 61 k-points) on 16 vCPUs (AMD EPYC), summing to 38 s.", "r²SCAN single point with band energies, 2 runs (4 atoms, bands at 1 k-point): 5 s (144 k-points) and 5 s (200 k-points) on 4 vCPUs (AMD EPYC).", "HSE06 single point with band energies (4 atoms, 144 k-points, bands at 2 k-points): 6 s on 16 vCPUs (AMD EPYC).", "HSE06 single point, 3 runs (16 k-points, cell with vacuum): from 9 s (16 atoms) to 19 s (24 atoms) on 16 vCPUs (AMD EPYC), summing to 46 s.", "Together these used 1.7 vCPU-hours.", "These runs were for 3 cuts of its faces together."]}}